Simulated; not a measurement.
{"formula": "Ba3CoMn2O9", "space_group": "C2/m", "property": "electronic permittivity and Born charges", "method": {"name": "HSE06 perturbation theory, with the ions held, on the structure from r²SCAN+U (U = 2.3 eV on Co and 1.7 eV on Mn), in its magnetic order", "program": "dft", "known_error": "In our tests of HSE06 on 15 magnetic insulators, beside four in which it gave no value or didn't finish, the electronic permittivity was typically 6% from the measured one, and no crystal's mean error was much over 10%, except in two compounds of Eu, whose values were 20 and 51% too high."}, "notes": ["The indices and the reflectance, at normal incidence, hold well below the gap and above the vibrations, and the polarisability is by Clausius and Mossotti's relation. A single permittivity is a mean over directions, and the single index and the reflectance follow from the mean electronic permittivity. The principal indices are listed lowest first, and the birefringence is their spread.", "Tensors have x along a and y in the plane of a and b, and a Born tensor is that of the atom at its site's listed position, with a row for each direction of the field. An element's sites are numbered in the structure's order.", "The structure's stability wasn't tested in HSE06.", "The remaining notes are on the crystal's structure and ground state.", "In our tests on oxides, the gap in r²SCAN with a U missed measured ones by 0.5 eV on average, and was about as often too wide as too narrow.", "r²SCAN+U can choose the wrong magnetic order, or give one to a crystal that really has none.", "With a U, an order of the d orbitals can distort a crystal far more than it really does."], "caution": "Some of these results are doubtful; see the notes after them.", "values": {"electronic_permittivity": 5.43, "refractive_index": 2.33, "principal_refractive_indices": [2.188, 2.189, 2.59], "birefringence": 0.402, "reflectance_below_the_gap": 0.16, "electronic_polarisability_Å3_per_formula_unit": 27.5, "electronic_permittivity_tensor": [[4.79, 0, 0], [0, 4.79, 0], [0, 0, 6.71]], "born_charges_e": [{"site": "Ba1", "mean": 3.16, "tensor": [[3.33, 0, 0.03], [0, 3.33, 0], [0.02, 0, 2.84]]}, {"site": "Ba2", "mean": 2.88, "tensor": [[3.0, 0, -0.01], [0, 3.03, 0], [0, 0, 2.62]]}, {"site": "Co", "mean": 2.91, "tensor": [[1.46, 0, -0.2], [0, 1.75, 0], [-0.34, 0, 5.53]]}, {"site": "Mn", "mean": 4.97, "tensor": [[4.25, 0, -0.02], [0, 4.21, 0], [0.04, 0, 6.43]]}, {"site": "O1", "mean": -2.96, "tensor": [[-4.24, 0, 1.67], [0, -1.5, 0], [2.34, 0, -3.14]]}, {"site": "O2", "mean": -2.95, "tensor": [[-2.17, 1.2, -0.83], [1.19, -3.56, 1.45], [-1.21, 2.11, -3.14]]}, {"site": "O3", "mean": -2.15, "tensor": [[-2.35, 0, 0.17], [0, -1.27, 0], [-0.13, 0, -2.83]]}, {"site": "O4", "mean": -2.15, "tensor": [[-1.5, 0.46, -0.03], [0.44, -2.1, 0.02], [0.14, -0.23, -2.85]]}]}, "structure": {"cell": {"a": 9.809, "b": 5.651, "c": 7.68, "beta": 114.92}, "sites": [["Ba", "2a", 0, 0, 0], ["Ba", "4i", 0.2188, 0, 0.6539], ["Co", "2d", 0, 0.5, 0.5], ["Mn", "4i", 0.38, 0, 0.1443], ["O", "2b", 0, 0.5, 0], ["O", "4e", 0.25, 0.25, 0], ["O", "4i", 0.2937, 0, 0.3241], ["O", "8j", 0.0142, 0.2816, 0.3272]], "relaxed_in": "r²SCAN+U (U = 2.3 eV on Co and 1.7 eV on Mn)", "starting_structure": "a guess, made by putting other elements into another crystal's structure, and relaxing or resizing it with learned potentials"}, "ground_state": {"method": "r²SCAN+U", "program": "dft", "energy_above_hull_meV_per_atom": 0, "magnetic_order": "antiferromagnetic"}, "notes_on_the_results": {"notes": ["Those differ slightly, which adds to the error of any difference between the runs, and can by itself fail a check.", "The field's first k-mesh was too coarse, so HSE06's response is from a finer one.", "Where the gap without exact exchange is narrow or closed, as it is here, HSE06's electronic permittivity can be far off.", "The remaining notes are on the crystal's structure and ground state.", "The crystal's structure is within 0.1 Å of space group R-3m.", "The crystal's relaxation began in space group R-3m with 15 atoms in the primitive cell, and didn't keep that symmetry."]}, "run_times": {"this_property": ["HSE06 single point (30 atoms, 15 k-points, spin-polarised): 7.4 min on 16 vCPUs (Intel Xeon).", "HSE06 DFPT permittivity and Born charges with their ground state (30 atoms, 15 k-points, spin-polarised): 65 min on 32 vCPUs (Intel Xeon).", "PBEsol+U single point, 2 runs (30 atoms, 30 k-points, spin-polarised): 25 to 45 s each on 4 vCPUs (Intel Xeon).", "PBEsol+U single point (30 atoms, 120 k-points, spin-polarised): 32 s on 16 vCPUs (Intel Xeon).", "PBEsol+U search for the lowest filling of the orbitals (30 atoms, 9 k-points, spin-polarised, light settings): 2.4 min on 4 vCPUs (Intel Xeon).", "PBEsol+U single point with band energies, 2 runs (30 atoms, 120 k-points, spin-polarised): 38 s (bands at 38 k-points) and 43 s (bands at 106 k-points) on 16 vCPUs (Intel Xeon).", "HSE06 DFPT permittivity and Born charges with their ground state (30 atoms, 50 k-points, further k-points of its own for the field's response, spin-polarised): 30 min on 32 vCPUs (Intel Xeon).", "Together these used 53 vCPU-hours."]}}